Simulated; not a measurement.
{"formula": "La2Pt4Sn3Ge", "space_group": "P-4m2", "property": "plasma frequency and Fermi velocity", "method": {"name": "r²SCAN", "program": "The DFT code and BoltzTraP2 26.3.1", "known_error": "In our tests on 28 metals, its plasma frequencies missed the measured ones by 13% in the median and were mostly too high, most of all in the magnets Fe and FeSn, at 1.7 and 2.6 times the measured."}, "notes": ["BoltzTraP2 interpolated the bands from 234 irreducible k-points. The sums over the Fermi surface are at 300 K, without spin–orbit coupling. The plasma frequency is Drude's, unscreened. All electrons are taken to have one mean free path λ, which isn't calculated. Correlations that make electrons heavier are left out."], "structure": {"cell": {"a": 4.609, "c": 10.371}, "sites": [["La", "2g", 0, 0.5, 0.2536], ["Pt", "1a", 0, 0, 0], ["Pt", "1b", 0.5, 0.5, 0], ["Pt", "2g", 0, 0.5, 0.6174], ["Sn", "1c", 0.5, 0.5, 0.5], ["Sn", "2g", 0, 0.5, 0.8704], ["Ge", "1d", 0, 0, 0.5]], "relaxed_in": "r²SCAN", "starting_structure": "a calculated one from the Alexandria database"}, "values": {"plasma_frequency_eV": 4.38, "rms_fermi_velocity_1e5_m_per_s": 5.55, "resistivity_times_mean_free_path_1e-16_ohm_m2": 15.1, "lowest_plasma_frequency_eV": 2.33, "highest_plasma_frequency_eV": 5.1, "resistivity_times_mean_free_path_along_best_axis_1e-16_ohm_m2": 11.4, "resistivity_times_mean_free_path_along_worst_axis_1e-16_ohm_m2": 44.2}, "ground_state": {"method": "r²SCAN", "program": "dft", "energy_above_hull_meV_per_atom": 42, "magnetic_order": "none"}, "notes_on_the_results": {"notes": ["The plasma frequency is 5.10 eV in the ab plane and 2.33 along c, with a root mean square of 4.38. On their own k-mesh, these sums have 0.52 states per eV and atom at the Fermi level.", "The resistivity times λ is 11.4 × 10⁻¹⁶ Ω m² in the ab plane and 44.2 along c, with a harmonic mean of 15.1."]}, "run_times": {"this_property": ["r²SCAN single point with band energies (10 atoms, 196 k-points, bands at 42 k-points): 41 s on 4 vCPUs (AMD EPYC).", "r²SCAN single point with band energies, 4 runs (10 atoms, 196 k-points): from 17 s (bands at 105 k-points) to 42 s (bands at 320 k-points) on 16 vCPUs (AMD EPYC), summing to 2.0 min.", "BoltzTraP2, band interpolation and Boltzmann transport, 3 runs (10 atoms): from 5 s (6 bands, 42 irreducible k-points) to 6 s (7 bands, 234 irreducible k-points) on 4 vCPUs (AMD EPYC), summing to 16 s.", "Together these used 36 vCPU-minutes."]}}